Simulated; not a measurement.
{"material": "amorphous Si₀.₆Al₀.₄O₀.₇₂N₀.₇₂ on GaAs", "family": "amorphous insulators on silicon, germanium and other cubic channels", "design": {"channel": "GaAs", "host": "Si", "guest": "Al", "share": 0.4, "nitrogen": 0.5}, "what": "one periodic stack of amorphous Si₀.₆Al₀.₄O₀.₇₂N₀.₇₂ and GaAs(001), with two interfaces", "formula": "Al27Ga48As40N53O53Si40", "method": "A stack is periodic, with two abrupt interfaces on GaAs(001), and has no native oxide, interlayer, hydrogen or fixed charge. Both of the channel's faces end in Ga. The insulator has just enough extra anions to take the electrons of the faces' cut bonds. The insulator was melted and quenched between the faces by the learned potential PET-MAD, with every mass set to 25 u, under restraints that keep the channel whole, its back bonds free of anions, the anions apart and the film unpolarised. Then r²SCAN relaxed it for up to about eight steps at one k-point, with the channel's inner planes held, and lined up the two sides by the potentials at their atoms. The insulator's edges are medians over 6 cells of the glass alone, which PET-MAD quenched and r²SCAN relaxed. They are from PBE0 with 1/ε∞ of exact exchange, in one snapshot of PET-MAD's zero-point and 300 K vibrations. The channel's edges are HSE06's at r²SCAN's lattice, with the valence edge raised as spin–orbit coupling raises r²SCAN's. The code is our DFT code, but for the channel's lattice and spin–orbit shift and the glass's ε∞, which are VASP's.", "check_against_measurements": {"summary": "This method failed its check, against internal photoemission from one group on 12 channels and photoemission from seven groups on silicon. Between channels, a change in the insulator's conduction edge over the channel's valence edge was 0.68 eV off (root mean square), where 0.5 was allowed and predicting no change gives 0.70. A change of insulator was 0.69 eV off for electrons, against 0.64, and 0.87 for holes, against 0.92. Without silica, both were about twice as far off as predicting no change. Against internal photoemission, the conduction edges of insulators other than silica lay 0.5 eV too low on silicon, on average, and 0.5 eV too high on germanium. Barriers for holes were 0.7 eV too high on average, and Al₂O₃'s and HfO₂'s on silicon 0.9 to 2.3 eV too high. Nine of the alloy channels weren't compared, SiGe among them. The channel's gap, which the barrier for electrons subtracts, is unchecked, as are the density, the permittivity and the bonds.", "properties": {}}, "caveats": ["The potential feels no long-range field, and it sets where the ions near the interface end up, and so the interface's dipole. Melting eight pairs again in r²SCAN moved their mean barriers by up to 0.7 eV, and the standard errors leave that out.", "A stack has a gap if r²SCAN gives it over 0.3 eV at its one k-point. The others are averaged in, and the mean is unsound if they are the majority.", "By our own rule, a cell is partly crystallised if its cations' strongest Bragg peak is over half a perfect crystal's. Glassy ones have 0.15 to 0.4 of it, and some lie between.", "The hybrid's gaps of these glasses can miss those of real films by about 2 eV either way. Silica's is 9.9 eV against a measured 8.9 (Afanas'ev and Stesmans, 2000)."], "this_stack": {"electron_barrier_ev": 2.11, "hole_barrier_ev": 2.495, "r2scan_gap_at_one_k_point_ev": 1.371}, "mean_of_all_stacks": {"electron_barrier_ev": 2.521, "hole_barrier_ev": 2.083, "percent_with_a_gap": 80.0}, "partly_crystallised": false, "strongest_bragg_peak_of_the_cations": 0.181, "mean_atom_of_the_channel_faces": {"bonds_to_insulator_anions": 1.812, "bonds_to_insulator_cations": 0.312, "bonds_along_the_face": 0.0, "share_with_under_four_bonds": 0.188}, "largest_force_left_ev_angstrom": 0.083, "quench_ps": 13.8, "structure_from_learned_potential": {"lattice_angstrom": [[11.336, 0.0, 0.0], [0.0, 11.336, 0.0], [0.0, 0.0, 32.89]], "sites_fractional": [["Ga", 0.0151, 0.015, 0.43], ["Ga", 0.2085, 0.2195, 0.4222], ["Ga", 0.0021, 0.6001, 0.4471], ["Ga", 0.2418, 0.7597, 0.4289], ["Ga", 0.5312, 0.003, 0.4331], ["Ga", 0.7306, 0.2048, 0.4228], ["Ga", 0.4849, 0.4833, 0.4395], ["Ga", 0.781, 0.7923, 0.4322], ["As", 0.1138, 0.3924, 0.3942], ["As", 0.382, 0.1231, 0.3918], ["As", 0.1319, 0.8886, 0.3837], ["As", 0.367, 0.6127, 0.3917], ["As", 0.6247, 0.3738, 0.394], ["As", 0.8843, 0.1244, 0.3832], ["As", 0.6268, 0.8716, 0.3857], ["As", 0.8733, 0.6357, 0.3898], ["Ga", 0.0071, 0.2618, 0.3454], ["Ga", 0.2585, 0.0065, 0.3434], ["Ga", 0.0044, 0.7562, 0.3449], ["Ga", 0.2458, 0.4939, 0.3463], ["Ga", 0.4982, 0.2512, 0.3463], ["Ga", 0.7494, 0.9989, 0.343], ["Ga", 0.4944, 0.7417, 0.3468], ["Ga", 0.7501, 0.4997, 0.347], ["As", 0.125, 0.125, 0.3016], ["As", 0.375, 0.375, 0.3016], ["As", 0.125, 0.625, 0.3016], ["As", 0.375, 0.875, 0.3016], ["As", 0.625, 0.125, 0.3016], ["As", 0.875, 0.375, 0.3016], ["As", 0.625, 0.625, 0.3016], ["As", 0.875, 0.875, 0.3016], ["Ga", 0.0, 0.0, 0.2585], ["Ga", 0.25, 0.25, 0.2585], ["Ga", 0.0, 0.5, 0.2585], ["Ga", 0.25, 0.75, 0.2585], ["Ga", 0.5, 0.0, 0.2585], ["Ga", 0.75, 0.25, 0.2585], ["Ga", 0.5, 0.5, 0.2585], ["Ga", 0.75, 0.75, 0.2585], ["As", 0.125, 0.375, 0.2154], ["As", 0.375, 0.125, 0.2154], ["As", 0.125, 0.875, 0.2154], ["As", 0.375, 0.625, 0.2154], ["As", 0.625, 0.375, 0.2154], ["As", 0.875, 0.125, 0.2154], ["As", 0.625, 0.875, 0.2154], ["As", 0.875, 0.625, 0.2154], ["Ga", 0.0, 0.25, 0.1723], ["Ga", 0.25, 0.0, 0.1723], ["Ga", 0.0, 0.75, 0.1723], ["Ga", 0.25, 0.5, 0.1723], ["Ga", 0.5, 0.25, 0.1723], ["Ga", 0.75, 0.0, 0.1723], ["Ga", 0.5, 0.75, 0.1723], ["Ga", 0.75, 0.5, 0.1723], ["As", 0.125, 0.125, 0.1293], ["As", 0.375, 0.375, 0.1293], ["As", 0.125, 0.625, 0.1293], ["As", 0.375, 0.875, 0.1293], ["As", 0.625, 0.125, 0.1293], ["As", 0.875, 0.375, 0.1293], ["As", 0.625, 0.625, 0.1293], ["As", 0.875, 0.875, 0.1293], ["Ga", 0.9985, 0.0065, 0.0847], ["Ga", 0.2559, 0.2399, 0.0874], ["Ga", 0.0054, 0.4911, 0.0832], ["Ga", 0.2527, 0.7449, 0.088], ["Ga", 0.5102, 0.9957, 0.0858], ["Ga", 0.7542, 0.2485, 0.085], ["Ga", 0.4978, 0.5003, 0.0877], ["Ga", 0.7593, 0.7419, 0.0853], ["As", 0.1242, 0.3453, 0.0453], ["As", 0.3862, 0.1224, 0.0405], ["As", 0.1316, 0.8723, 0.0441], ["As", 0.3675, 0.6157, 0.0452], ["As", 0.6165, 0.3721, 0.0447], ["As", 0.8829, 0.1343, 0.0385], ["As", 0.6418, 0.8737, 0.0438], ["As", 0.8781, 0.6189, 0.0364], ["Ga", 0.0335, 0.2194, 0.9846], ["Ga", 0.3041, 0.9486, 0.0095], ["Ga", 0.9936, 0.774, 0.9978], ["Ga", 0.241, 0.4738, 0.005], ["Ga", 0.4639, 0.2891, 0.9985], ["Ga", 0.7585, 0.0077, 0.9979], ["Ga", 0.5057, 0.7425, 0.0103], ["Ga", 0.7317, 0.49, 0.9987], ["O", 0.77, 0.1964, 0.8956], ["N", 0.1889, 0.4368, 0.7659], ["Al", 0.4237, 0.3855, 0.6886], ["Al", 0.1553, 0.7183, 0.9098], ["O", 0.4288, 0.4503, 0.7818], ["Si", 0.1813, 0.4992, 0.7195], ["N", 0.1189, 0.8976, 0.599], ["Si", 0.808, 0.4736, 0.9131], ["N", 0.9424, 0.5372, 0.9169], ["O", 0.5855, 0.098, 0.7077], ["O", 0.3517, 0.1223, 0.5976], ["O", 0.4278, 0.3862, 0.4815], ["Si", 0.6154, 0.7113, 0.5023], ["Si", 0.415, 0.4017, 0.9288], ["N", 0.8363, 0.9303, 0.5961], ["O", 0.8206, 0.3958, 0.8695], ["O", 0.1245, 0.1196, 0.541], ["Si", 0.0559, 0.4558, 0.7927], ["Al", 0.7839, 0.0331, 0.818], ["Al", 0.3985, 0.6504, 0.8051], ["N", 0.3175, 0.3777, 0.8878], ["Si", 0.3311, 0.2519, 0.8614], ["Si", 0.174, 0.8008, 0.8241], ["Si", 0.3804, 0.8942, 0.659], ["O", 0.7088, 0.5845, 0.9067], ["N", 0.3655, 0.8575, 0.6079], ["O", 0.5394, 0.6064, 0.4765], ["Si", 0.4082, 0.8365, 0.9299], ["O", 0.3752, 0.9606, 0.907], ["N", 0.693, 0.8223, 0.4826], ["N", 0.6732, 0.0889, 0.4574], ["Si", 0.9472, 0.4056, 0.5797], ["N", 0.9322, 0.3728, 0.7791], ["Al", 0.7738, 0.9695, 0.4851], ["O", 0.8432, 0.6811, 0.8478], ["Al", 0.8135, 0.8579, 0.765], ["N", 0.5674, 0.4207, 0.7126], ["Al", 0.9408, 0.4203, 0.678], ["O", 0.5306, 0.7558, 0.9176], ["Si", 0.8463, 0.4973, 0.7625], ["Al", 0.4054, 0.9985, 0.5768], ["O", 0.9433, 0.1423, 0.7459], ["N", 0.1704, 0.6572, 0.6244], ["Si", 0.8684, 0.241, 0.7717], ["O", 0.5663, 0.1381, 0.7878], ["O", 0.2915, 0.0279, 0.7653], ["O", 0.7115, 0.6201, 0.5282], ["O", 0.0921, 0.4158, 0.6919], ["O", 0.9596, 0.4835, 0.6262], ["N", 0.8814, 0.2694, 0.5822], ["Si", 0.2925, 0.0108, 0.8695], ["N", 0.7129, 0.5295, 0.7854], ["Si", 0.3203, 0.3589, 0.7742], ["O", 0.3139, 0.747, 0.9076], ["Si", 0.2178, 0.419, 0.5416], ["O", 0.9027, 0.9122, 0.9799], ["N", 0.3054, 0.5215, 0.6896], ["O", 0.7291, 0.3219, 0.5182], ["O", 0.8725, 0.9053, 0.8134], ["N", 0.5211, 0.8771, 0.6724], ["O", 0.4935, 0.6534, 0.762], ["O", 0.6671, 0.021, 0.8554], ["Al", 0.405, 0.8691, 0.5032], ["O", 0.4024, 0.0009, 0.8318], ["O", 0.4636, 0.1987, 0.8654], ["O", 0.7403, 0.0094, 0.7638], ["N", 0.9752, 0.5797, 0.7738], ["Si", 0.9999, 0.8003, 0.4861], ["Al", 0.5899, 0.1934, 0.6533], ["Si", 0.9884, 0.1376, 0.6989], ["Si", 0.5902, 0.6208, 0.9321], ["N", 0.4565, 0.2834, 0.6445], ["N", 0.4955, 0.8999, 0.7554], ["N", 0.0305, 0.8847, 0.5256], ["O", 0.5243, 0.2949, 0.9408], ["Si", 0.4598, 0.3417, 0.5289], ["Al", 0.2736, 0.1146, 0.7213], ["N", 0.1114, 0.1337, 0.4567], ["N", 0.3518, 0.3886, 0.9755], ["N", 0.491, 0.7411, 0.5335], ["Al", 0.752, 0.0367, 0.9043], ["O", 0.5138, 0.2112, 0.5303], ["O", 0.3596, 0.8274, 0.4566], ["N", 0.6916, 0.0825, 0.9538], ["O", 0.5365, 0.6582, 0.8402], ["Al", 0.9178, 0.8226, 0.8573], ["Al", 0.565, 0.5028, 0.7601], ["O", 0.9223, 0.0328, 0.6729], ["N", 0.4035, 0.8496, 0.9801], ["O", 0.0961, 0.7913, 0.7825], ["N", 0.9051, 0.9033, 0.4565], ["Si", 0.0287, 0.7044, 0.7501], ["O", 0.3093, 0.9471, 0.5364], ["Si", 0.2222, 0.4932, 0.8683], ["Al", 0.5931, 0.1008, 0.5087], ["Si", 0.2279, 0.6487, 0.6743], ["Si", 0.8697, 0.6262, 0.5389], ["Si", 0.9802, 0.9484, 0.9377], ["N", 0.9158, 0.6703, 0.493], ["N", 0.126, 0.6423, 0.7138], ["Si", 0.0687, 0.4751, 0.9385], ["N", 0.0516, 0.0836, 0.9426], ["O", 0.1896, 0.9277, 0.8509], ["N", 0.3169, 0.795, 0.803], ["Al", 0.4213, 0.6365, 0.8805], ["O", 0.916, 0.7833, 0.7364], ["N", 0.3383, 0.3411, 0.5618], ["N", 0.7488, 0.0837, 0.5346], ["Si", 0.0855, 0.1994, 0.5032], ["N", 0.9518, 0.2591, 0.6663], ["Al", 0.5272, 0.8029, 0.586], ["Si", 0.0948, 0.1924, 0.907], ["N", 0.8429, 0.4838, 0.5537], ["O", 0.7098, 0.2986, 0.6614], ["N", 0.071, 0.7412, 0.8604], ["Si", 0.2173, 0.8048, 0.6157], ["Si", 0.6992, 0.4573, 0.5374], ["N", 0.3638, 0.0193, 0.6881], ["O", 0.9958, 0.2186, 0.8716], ["N", 0.171, 0.5564, 0.9119], ["N", 0.5688, 0.9614, 0.5734], ["Al", 0.9726, 0.8502, 0.5774], ["N", 0.0888, 0.4635, 0.5687], ["N", 0.9557, 0.6842, 0.5779], ["Si", 0.86, 0.2574, 0.862], ["Si", 0.8176, 0.9745, 0.6456], ["N", 0.3099, 0.5884, 0.8442], ["Al", 0.1526, 0.97, 0.5477], ["O", 0.0954, 0.5285, 0.9842], ["Al", 0.5345, 0.0941, 0.8369], ["Si", 0.8268, 0.2225, 0.5352], ["Si", 0.6582, 0.1295, 0.7512], ["N", 0.0814, 0.3171, 0.939], ["N", 0.7392, 0.2519, 0.7419], ["O", 0.2226, 0.3012, 0.6291], ["N", 0.135, 0.1491, 0.6987], ["Al", 0.6972, 0.6491, 0.8239], ["O", 0.3001, 0.2732, 0.8128], ["O", 0.0692, 0.8196, 0.9432], ["O", 0.6862, 0.7797, 0.7871], ["Al", 0.8279, 0.2235, 0.6324], ["N", 0.232, 0.1471, 0.8811], ["O", 0.6187, 0.6322, 0.9806], ["O", 0.9384, 0.22, 0.5043], ["Al", 0.9869, 0.5898, 0.864], ["O", 0.1534, 0.33, 0.5071], ["O", 0.2708, 0.7924, 0.67], ["N", 0.7576, 0.3908, 0.9529], ["O", 0.6159, 0.7212, 0.6172], ["N", 0.8211, 0.4644, 0.7109], ["Al", 0.4414, 0.578, 0.5244], ["N", 0.1069, 0.7224, 0.4586], ["O", 0.495, 0.991, 0.4891], ["O", 0.7615, 0.8771, 0.6737], ["Al", 0.1234, 0.2752, 0.6659], ["Si", 0.3701, 0.9265, 0.7862], ["O", 0.2896, 0.54, 0.5269], ["N", 0.8291, 0.1853, 0.8177], ["Si", 0.3456, 0.261, 0.6082], ["Si", 0.7113, 0.0109, 0.581], ["N", 0.0883, 0.4709, 0.8422], ["O", 0.6478, 0.7216, 0.7139], ["N", 0.7173, 0.0967, 0.6275], ["Al", 0.6815, 0.2456, 0.9402], ["N", 0.5517, 0.4585, 0.5442], ["Si", 0.0556, 0.5881, 0.599], ["Si", 0.5779, 0.7677, 0.7525], ["N", 0.8844, 0.9363, 0.8973], ["Si", 0.4955, 0.9768, 0.7092], ["Al", 0.6457, 0.7792, 0.6647], ["O", 0.3426, 0.282, 0.7305], ["Si", 0.7046, 0.3673, 0.7072], ["N", 0.4778, 0.5343, 0.9185]]}, "structure_after_r2scan": {"lattice_angstrom": [[11.336, 0.0, 0.0], [0.0, 11.336, 0.0], [0.0, 0.0, 32.89]], "sites_fractional": [["Ga", 0.0113, 0.0168, 0.4298], ["Ga", 0.2068, 0.2218, 0.4229], ["Ga", 0.9986, 0.6001, 0.4467], ["Ga", 0.2387, 0.7601, 0.4284], ["Ga", 0.5277, 0.0063, 0.4315], ["Ga", 0.7284, 0.2089, 0.4222], ["Ga", 0.4801, 0.4856, 0.4385], ["Ga", 0.7778, 0.7927, 0.4314], ["As", 0.1124, 0.3926, 0.3938], ["As", 0.3794, 0.1256, 0.3917], ["As", 0.1298, 0.891, 0.3839], ["As", 0.364, 0.6142, 0.3911], ["As", 0.6223, 0.3765, 0.3937], ["As", 0.8823, 0.1268, 0.3829], ["As", 0.6251, 0.8732, 0.3852], ["As", 0.8706, 0.6367, 0.3894], ["Ga", 0.0071, 0.2617, 0.3451], ["Ga", 0.2579, 0.007, 0.3433], ["Ga", 0.0042, 0.7563, 0.345], ["Ga", 0.2448, 0.4934, 0.3459], ["Ga", 0.498, 0.2516, 0.3461], ["Ga", 0.7492, 0.9994, 0.343], ["Ga", 0.4934, 0.7415, 0.3467], ["Ga", 0.7494, 0.4997, 0.3466], ["As", 0.125, 0.125, 0.3016], ["As", 0.375, 0.375, 0.3016], ["As", 0.125, 0.625, 0.3016], ["As", 0.375, 0.875, 0.3016], ["As", 0.625, 0.125, 0.3016], ["As", 0.875, 0.375, 0.3016], ["As", 0.625, 0.625, 0.3016], ["As", 0.875, 0.875, 0.3016], ["Ga", 0.0, 0.0, 0.2585], ["Ga", 0.25, 0.25, 0.2585], ["Ga", 0.0, 0.5, 0.2585], ["Ga", 0.25, 0.75, 0.2585], ["Ga", 0.5, 0.0, 0.2585], ["Ga", 0.75, 0.25, 0.2585], ["Ga", 0.5, 0.5, 0.2585], ["Ga", 0.75, 0.75, 0.2585], ["As", 0.125, 0.375, 0.2154], ["As", 0.375, 0.125, 0.2154], ["As", 0.125, 0.875, 0.2154], ["As", 0.375, 0.625, 0.2154], ["As", 0.625, 0.375, 0.2154], ["As", 0.875, 0.125, 0.2154], ["As", 0.625, 0.875, 0.2154], ["As", 0.875, 0.625, 0.2154], ["Ga", 0.0, 0.25, 0.1723], ["Ga", 0.25, 0.0, 0.1723], ["Ga", 0.0, 0.75, 0.1723], ["Ga", 0.25, 0.5, 0.1723], ["Ga", 0.5, 0.25, 0.1723], ["Ga", 0.75, 0.0, 0.1723], ["Ga", 0.5, 0.75, 0.1723], ["Ga", 0.75, 0.5, 0.1723], ["As", 0.125, 0.125, 0.1293], ["As", 0.375, 0.375, 0.1293], ["As", 0.125, 0.625, 0.1293], ["As", 0.375, 0.875, 0.1293], ["As", 0.625, 0.125, 0.1293], ["As", 0.875, 0.375, 0.1293], ["As", 0.625, 0.625, 0.1293], ["As", 0.875, 0.875, 0.1293], ["Ga", 0.9977, 0.0067, 0.0847], ["Ga", 0.2539, 0.2417, 0.087], ["Ga", 0.0022, 0.4931, 0.0828], ["Ga", 0.2515, 0.7459, 0.0873], ["Ga", 0.5079, 0.997, 0.0855], ["Ga", 0.7517, 0.2504, 0.0847], ["Ga", 0.4948, 0.5023, 0.0871], ["Ga", 0.7567, 0.7438, 0.0849], ["As", 0.1166, 0.3435, 0.0453], ["As", 0.3831, 0.124, 0.0402], ["As", 0.1278, 0.8732, 0.0435], ["As", 0.3613, 0.6139, 0.0436], ["As", 0.6114, 0.3716, 0.0439], ["As", 0.8794, 0.1342, 0.0385], ["As", 0.6367, 0.874, 0.0432], ["As", 0.8728, 0.6194, 0.0358], ["Ga", 0.0247, 0.2178, 0.9841], ["Ga", 0.2994, 0.9513, 0.0085], ["Ga", 0.9858, 0.7762, 0.9981], ["Ga", 0.2296, 0.4722, 0.0035], ["Ga", 0.4563, 0.2906, 0.9976], ["Ga", 0.7514, 0.0091, 0.9981], ["Ga", 0.4994, 0.7433, 0.0097], ["Ga", 0.7236, 0.4921, 0.9976], ["O", 0.7575, 0.196, 0.8945], ["N", 0.1779, 0.4404, 0.7654], ["Al", 0.4144, 0.3863, 0.6883], ["Al", 0.1445, 0.7171, 0.9098], ["O", 0.4149, 0.462, 0.7822], ["Si", 0.1708, 0.5004, 0.7185], ["N", 0.1125, 0.9018, 0.5982], ["Si", 0.7977, 0.473, 0.912], ["N", 0.9319, 0.5362, 0.9159], ["O", 0.5766, 0.0979, 0.7068], ["O", 0.346, 0.1235, 0.5968], ["O", 0.4198, 0.3903, 0.4804], ["Si", 0.6084, 0.7144, 0.5011], ["Si", 0.405, 0.4025, 0.9278], ["N", 0.8296, 0.9347, 0.594], ["O", 0.8094, 0.3952, 0.8685], ["O", 0.1168, 0.1235, 0.5408], ["Si", 0.0447, 0.4563, 0.7923], ["Al", 0.7739, 0.0315, 0.8179], ["Al", 0.3893, 0.6395, 0.8032], ["N", 0.3076, 0.3784, 0.8864], ["Si", 0.3198, 0.2519, 0.8601], ["Si", 0.1704, 0.7907, 0.8243], ["Si", 0.3732, 0.8937, 0.6581], ["O", 0.6979, 0.5832, 0.9054], ["N", 0.358, 0.8577, 0.6071], ["O", 0.5329, 0.6093, 0.4753], ["Si", 0.3986, 0.8375, 0.9293], ["O", 0.3657, 0.9611, 0.9061], ["N", 0.6865, 0.8247, 0.4813], ["N", 0.6687, 0.0917, 0.4558], ["Si", 0.9383, 0.4079, 0.5788], ["N", 0.9218, 0.3723, 0.779], ["Al", 0.7669, 0.9719, 0.4833], ["O", 0.8335, 0.6804, 0.8471], ["Al", 0.804, 0.8572, 0.7648], ["N", 0.5582, 0.4196, 0.7127], ["Al", 0.9318, 0.4222, 0.6769], ["O", 0.5191, 0.7552, 0.9154], ["Si", 0.8363, 0.4964, 0.7618], ["Al", 0.3988, 0.9996, 0.576], ["O", 0.9349, 0.1431, 0.7446], ["N", 0.1608, 0.6606, 0.6235], ["Si", 0.8594, 0.24, 0.771], ["O", 0.5563, 0.1366, 0.7869], ["O", 0.2797, 0.0237, 0.7648], ["O", 0.7044, 0.6225, 0.5267], ["O", 0.0832, 0.4155, 0.691], ["O", 0.9504, 0.4862, 0.6253], ["N", 0.8717, 0.272, 0.5811], ["Si", 0.2828, 0.0093, 0.8682], ["N", 0.7036, 0.5295, 0.7845], ["Si", 0.3095, 0.3644, 0.7734], ["O", 0.3023, 0.748, 0.9083], ["Si", 0.2101, 0.4217, 0.5409], ["O", 0.8946, 0.9121, 0.98], ["N", 0.2954, 0.5248, 0.6888], ["O", 0.7233, 0.3258, 0.5165], ["O", 0.863, 0.9047, 0.813], ["N", 0.5133, 0.8775, 0.6717], ["O", 0.487, 0.6541, 0.7603], ["O", 0.6565, 0.0199, 0.8551], ["Al", 0.4005, 0.8733, 0.502], ["O", 0.393, 0.9986, 0.8307], ["O", 0.4517, 0.1976, 0.8639], ["O", 0.7312, 0.0087, 0.7631], ["N", 0.9648, 0.5789, 0.7726], ["Si", 0.9955, 0.8017, 0.4851], ["Al", 0.5801, 0.1935, 0.6526], ["Si", 0.9785, 0.139, 0.6974], ["Si", 0.5797, 0.6204, 0.9308], ["N", 0.448, 0.2851, 0.6438], ["N", 0.487, 0.9004, 0.7545], ["N", 0.028, 0.8863, 0.5245], ["O", 0.5155, 0.2962, 0.9397], ["Si", 0.4513, 0.3452, 0.5277], ["Al", 0.2596, 0.1059, 0.7203], ["N", 0.1078, 0.1351, 0.4566], ["N", 0.3429, 0.3886, 0.9747], ["N", 0.4847, 0.7438, 0.5325], ["Al", 0.7416, 0.0365, 0.9044], ["O", 0.5072, 0.2158, 0.5285], ["O", 0.3572, 0.8276, 0.4557], ["N", 0.6844, 0.0845, 0.9541], ["O", 0.5263, 0.6522, 0.8388], ["Al", 0.909, 0.8223, 0.8568], ["Al", 0.5568, 0.5046, 0.7594], ["O", 0.9135, 0.0348, 0.671], ["N", 0.3991, 0.8518, 0.9795], ["O", 0.0902, 0.7844, 0.7828], ["N", 0.8998, 0.9046, 0.4558], ["Si", 0.0192, 0.7041, 0.7498], ["O", 0.3035, 0.9493, 0.5354], ["Si", 0.2111, 0.4945, 0.8683], ["Al", 0.5866, 0.107, 0.5063], ["Si", 0.2176, 0.6508, 0.6736], ["Si", 0.862, 0.6293, 0.5379], ["Si", 0.9701, 0.9471, 0.9373], ["N", 0.9104, 0.6725, 0.4923], ["N", 0.1147, 0.6435, 0.7126], ["Si", 0.0573, 0.4745, 0.9381], ["N", 0.0415, 0.0828, 0.9421], ["O", 0.184, 0.921, 0.8501], ["N", 0.3112, 0.7897, 0.8012], ["Al", 0.4111, 0.6409, 0.8796], ["O", 0.9085, 0.7856, 0.7362], ["N", 0.3304, 0.3428, 0.5609], ["N", 0.74, 0.0876, 0.5332], ["Si", 0.0792, 0.2018, 0.5025], ["N", 0.9432, 0.2605, 0.6652], ["Al", 0.5206, 0.8035, 0.5852], ["Si", 0.0838, 0.1915, 0.9063], ["N", 0.8354, 0.4869, 0.5525], ["O", 0.7001, 0.2985, 0.6609], ["N", 0.0604, 0.7391, 0.8606], ["Si", 0.2092, 0.8071, 0.6144], ["Si", 0.6916, 0.46, 0.5362], ["N", 0.355, 0.0182, 0.6873], ["O", 0.9836, 0.2181, 0.8715], ["N", 0.1621, 0.5552, 0.9127], ["N", 0.5612, 0.9619, 0.5728], ["Al", 0.9669, 0.8535, 0.5758], ["N", 0.0807, 0.4663, 0.5679], ["N", 0.9467, 0.6877, 0.577], ["Si", 0.8481, 0.2565, 0.8613], ["Si", 0.8089, 0.9768, 0.6436], ["N", 0.2937, 0.596, 0.8444], ["Al", 0.1472, 0.9739, 0.5468], ["O", 0.0815, 0.5254, 0.9842], ["Al", 0.5243, 0.0925, 0.8361], ["Si", 0.8193, 0.2251, 0.5339], ["Si", 0.649, 0.1287, 0.7506], ["N", 0.0716, 0.3162, 0.9388], ["N", 0.7301, 0.251, 0.7413], ["O", 0.2141, 0.3016, 0.6278], ["N", 0.1254, 0.1485, 0.6971], ["Al", 0.6872, 0.6474, 0.8235], ["O", 0.291, 0.2763, 0.8115], ["O", 0.0593, 0.8191, 0.9431], ["O", 0.6768, 0.7798, 0.7875], ["Al", 0.8184, 0.2251, 0.6315], ["N", 0.2205, 0.1461, 0.8794], ["O", 0.6105, 0.6338, 0.9791], ["O", 0.9318, 0.2224, 0.5033], ["Al", 0.9748, 0.5903, 0.8633], ["O", 0.1459, 0.3333, 0.5061], ["O", 0.2626, 0.7935, 0.6693], ["N", 0.7481, 0.3911, 0.952], ["O", 0.6074, 0.7212, 0.6167], ["N", 0.8121, 0.4632, 0.7103], ["Al", 0.4346, 0.5812, 0.5229], ["N", 0.1013, 0.7242, 0.457], ["O", 0.4891, 0.9958, 0.4876], ["O", 0.7546, 0.8783, 0.6714], ["Al", 0.115, 0.2757, 0.6645], ["Si", 0.3605, 0.9227, 0.7853], ["O", 0.2828, 0.5426, 0.5263], ["N", 0.8196, 0.1836, 0.817], ["Si", 0.3384, 0.2626, 0.6074], ["Si", 0.7031, 0.0132, 0.5792], ["N", 0.0776, 0.4721, 0.8418], ["O", 0.6447, 0.7276, 0.7138], ["N", 0.7075, 0.098, 0.6262], ["Al", 0.6719, 0.2464, 0.9397], ["N", 0.5441, 0.4612, 0.5427], ["Si", 0.0462, 0.5912, 0.598], ["Si", 0.5701, 0.769, 0.7521], ["N", 0.8737, 0.9354, 0.8972], ["Si", 0.4866, 0.9767, 0.7085], ["Al", 0.6384, 0.7807, 0.6639], ["O", 0.3345, 0.2916, 0.7298], ["Si", 0.6953, 0.3666, 0.7067], ["N", 0.4658, 0.5358, 0.9177]]}, "definitions": "The barrier for holes is the channel's valence edge less the insulator's, and that for electrons is the insulator's conduction edge less the channel's. By our own rule, the glass's valence edge passes over one filled level for every 20 anions, which in oxides usually puts it 0.2 to 0.7 eV under the highest, and with nitrogen can put it further. Its conduction edge passes over up to as many empty levels that are spread over fewer than ten atoms.", "run_times": ["r²SCAN and HSE06 on the channel's crystal in our DFT code (8 atoms): 46 s on 16 vCPUs (Intel Xeon).", "melt, quench and vibrations of the glass with PET-MAD, 6 runs (122 atoms): 2,355 to 3,455 s each on 4 vCPUs (AMD EPYC).", "r²SCAN relaxation of the glass in our DFT code, 6 runs (122 atoms): 114 to 512 s each on 16 vCPUs (AMD EPYC, Intel Xeon).", "levels of the glass in our DFT code, once with HSE06 and twice with dielectric-dependent PBE0, 6 runs (122 atoms): 150 to 488 s each on 16 vCPUs (AMD EPYC, Intel Xeon).", "melt and quench of the insulator on the channel with PET-MAD, 10 runs (261 atoms): 711 to 1,678 s each on 16 vCPUs (AMD EPYC, Intel Xeon).", "r²SCAN relaxation of the stack in our DFT code, 10 runs (261 atoms): 189 to 531 s each on 16 vCPUs (AMD EPYC, Intel Xeon)."]}